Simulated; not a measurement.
{"formula": "Sr2PtBi2", "space_group": "C2/m", "property": "band gap", "method": {"name": "HSE06, without phonons or spin–orbit coupling", "program": "dft", "known_error": "In our tests HSE06 closed several narrow gaps, of up to 0.3 eV, and an optical one of 0.75 eV. A zero can also be false where the real crystal has a lower symmetry."}, "caution": "The crystal's structure or ground state is in some doubt; see the notes after the results.", "values": {"band_gap_eV": 0.0}, "structure": {"cell": {"a": 11.762, "b": 4.796, "c": 12.106, "beta": 118.44}, "sites": [["Sr", "4i", 0.0029, 0, 0.3353], ["Sr", "4i", 0.183, 0, 0.1237], ["Pt", "4i", 0.2765, 0, 0.6605], ["Bi", "4i", 0.3402, 0, 0.4502], ["Bi", "4i", 0.4764, 0, 0.1267]], "relaxed_in": "r²SCAN+rVV10", "starting_structure": "a calculated one from the Alexandria database"}, "ground_state": {"method": "r²SCAN+rVV10", "program": "dft", "energy_above_hull_meV_per_atom": 51, "band_gap_eV": 0.0, "band_gap_with_spin_orbit_eV": 0.0, "magnetic_order": "ferromagnetic", "kind_of_order_is_decided_in_this_method": false}, "notes_on_the_results": {"notes": ["Neither spin has a gap at the Fermi level in HSE06.", "The remaining notes are on the crystal's structure and ground state.", "The magnetic order is undecided, since a rougher run with opposed spins, which are slight within the atomic spheres, ended near or below parallel spins and wasn't followed up. DFT often gives a metal weak moments that the real one lacks, so this one's may not be real."]}, "run_times": {"this_property": ["HSE06 single point with band energies (10 atoms, 64 k-points, bands at 12 k-points, spin-polarised): 98 s on 16 vCPUs (Intel Xeon)."]}}